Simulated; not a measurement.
{"formula": "SrGa2Te4", "space_group": "Cccm", "property": "electric field gradients and quadrupole couplings", "method": {"name": "r²SCAN+rVV10", "program": "dft", "known_error": "In our tests on 74 crystals, 83 quadrupole couplings of various elements lay typically 10% from the measured ones, and within 25% four times in five, though small ones can be far off."}, "notes": ["The gradients are for atoms at rest. Vzz is the tensor's principal value of largest size. A coupling is the size of eQVzz/h, for the isotope's tabulated quadrupole moment Q (Stone, IAEA, INDC(NDS)-0833, 2021). A site's number counts its element's sites in the structure's order.", "Spin–orbit coupling is left out, which can move the gradients at and beside Te. In our tests it moved some heavy elements' by next to nothing, and Bi's in Bi₂Se₃ by over half.", "The remaining notes are on the crystal's structure and ground state.", "Without spin–orbit coupling, a narrow gap in r²SCAN+rVV10 of a compound of Sb, Te, Hg or Tl can be too wide as well as too narrow.", "With spin–orbit coupling a gap in r²SCAN+rVV10 is usually too narrow, so it needn't be nearer the real one than the gap without."], "caution": "The crystal's structure or ground state is in some doubt; see the notes after the results.", "values": {"sites": {"Sr": {"Vzz_1e21_V_per_m2": 1.88, "asymmetry": 0.61, "isotope": "87Sr", "quadrupole_coupling_size_MHz": 13.8, "highest_NQR_line_MHz": 2.24}, "Ga": {"Vzz_1e21_V_per_m2": -0.91, "asymmetry": 0.62, "Vzz_axis": "at 27° to its shortest bond (to Te)", "isotope": "69Ga", "quadrupole_coupling_size_MHz": 3.75, "highest_NQR_line_MHz": 1.99}, "Te1": {"Vzz_1e21_V_per_m2": -35.4, "asymmetry": 0.38}, "Te2": {"Vzz_1e21_V_per_m2": -35.3, "asymmetry": 0.44}}}, "structure": {"cell": {"a": 6.727, "b": 11.659, "c": 11.713}, "sites": [["Sr", "4a", 0, 0, 0.25], ["Ga", "8l", 0.0012, 0.2581, 0], ["Te", "8k", 0.25, 0.25, 0.1739], ["Te", "8l", 0.2379, 0.9236, 0]], "relaxed_in": "r²SCAN+rVV10", "starting_structure": "a measured one from the Crystallography Open Database"}, "ground_state": {"method": "r²SCAN+rVV10", "program": "dft", "energy_above_hull_meV_per_atom": 0, "magnetic_order": "none"}, "notes_on_the_results": {"notes": ["By Löwdin's projections, Ga's p orbital along the axis of Vzz holds 0.60 electrons, and the two across it 0.63 each on average. These counts move charge from anions to cations, so they compare only between sites with like neighbours, and to about 0.03 electron. So small an imbalance says little about the gradient.", "The remaining notes are on the crystal's structure and ground state.", "Learned potentials relaxed some other structures of this formula and put them higher, and DFT didn't calculate them, so one may still be lower."]}, "run_times": {"this_property": ["r²SCAN+rVV10 single point with electric field gradients (14 atoms, 108 k-points): 12 s on 16 vCPUs (AMD EPYC).", "r²SCAN+rVV10 single point (14 atoms, 108 k-points): 11 s on 16 vCPUs (AMD EPYC).", "Together these used 6.1 vCPU-minutes."]}}